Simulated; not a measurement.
{"molecule": "Zr(NMe2)3(O2CH)", "what": "How tris(dimethylamido)(formato)zirconium ionises, takes up an electron and breaks into ions, in the gas", "formula": "C7H19N3O2Zr", "ligands": {"NMe2": "dimethylamido", "O2CH": "formato"}, "about": "Each species is calculated as one molecule in vacuum, in its lowest form found. Molecules are chosen to fill series, and some have never been made.", "series": ["The ions of M(NMe2)3(O2CH), in the gas", "The ions of Zr(NMe2)3X, in the gas", "Ions by the loss of NMe2 from M(NMe2)3(O2CH), in the gas", "Ions by the loss of NMe2 from Zr(NMe2)3X, in the gas", "Ions by the loss of O2CH from M(NMe2)3(O2CH), in the gas", "Ions by the loss of X from Zr(NMe2)3X, in the gas"], "method": {"program": "PySCF 2.15.1, with density fitting. Our own code converges most of its orbitals, by direct minimisation, moves the atoms, and does some of its sums in a faster order.", "structures": "Relaxed in ωB97X-D3(BJ) and def2-TZVP (def2-SVP on C and H past 12 atoms), with core potentials beyond Kr, and with diffuse s and p functions for an anion. Differences of its forces gave the harmonic vibrations. Hirshfeld's charges and spins rest on spherical, spin-restricted Hartree–Fock atoms in their ground configurations, with fractional fillings.", "search": "A neutral's shapes, conformers and spins were searched with the learned potential OrbMol-v2, and then with DFT. Each ion was relaxed in its likely spins, first in def2-SVP, from the neutral's structure, from forms that the potential proposed and, with up to 8 atoms, from stretched and bent ones. NMe2⁺ also started with a hydrogen moved on to the radical's N, O or S. An ion is given in the lowest form that any start reached, even if its bonds changed. Other isomers weren't searched for, and may lie lower.", "energies": "Differences of single points on those structures, with all electrons and scalar relativity (X2C), in x2c-TZVPPall with diffuse s, p and d functions (on H, x2c-TZVPall with a diffuse s). Each electronic state is the lowest found in ωB97X-D3(BJ), and the other methods start from it. Open shells are unrestricted, and so is a singlet where that was found to lower it. The main method is ωB97M-V, whose VV10 term is added after convergence, and B2GP-PLYP is a double hybrid. Each species has the spin that is lowest in ωB97M-V, unless all three other functionals put another lower. PBE0, and r²SCAN more so, tend to spread a hole or an extra electron too widely, which makes such ions too stable. An anion counts only if it holds its electron, in ωB97M-V and at its own structure, since the energy of one that doesn't depends on the basis.", "shared_terms": "Every method's value includes the same spin–orbit shift, from two-component X2C with Boettger's screening, in a split-valence basis, with 30% exact and 70% non-collinear Slater exchange, whose spin part is scaled where a transition metal's spin would otherwise change. In tests that scaling itself lowered a state by up to 0.14 eV (2% of an ionisation energy), and which states had it isn't recorded. The shift can also miss much of a degenerate level's lowering, which matters most in small radicals of heavy metals. Adiabatic values and thresholds are for 0 K, with the same unscaled zero-point energies. Vertical ones have none. An affinity is positive where the anion lies below the neutral.", "neutrals_whose_search_was_refined_in_PBE0-D3(BJ)_in_dft": ["Zr(NMe2)3(O2CH)", "NMe2", "Zr(NMe2)3", "O2CH"]}, "checks_against_measurements": ["On 24 measured vertical ionisation energies of transition metals' compounds (d⁰ and d¹⁰ halides and oxides, metallocenes and two carbonyls), ωB97M-V is off by a mean of 0.22 eV (2.3%), which passes the limit of 5% that was set beforehand, as do its trends. It had no case like this one, so this counts as unchecked.", "On 23 measured adiabatic ionisation energies of transition metals' compounds (small oxides, carbonyls, Cp compounds and three monofluorides), ωB97M-V is off by a mean of 0.22 eV (2.9%), which passes the limit of 5% that was set beforehand, as do its trends. It had no case like this one, so this counts as unchecked.", "On 36 measured adiabatic electron affinities of transition metals' compounds (mostly oxides and carbonyls, with only two halides), ωB97M-V is off by a mean of 0.20 eV (9.8%), which passes the limit of 12% that was set beforehand, as do its trends. It had no case like this one, so this counts as unchecked.", "On 14 measured vertical detachment energies (two thirds of them of metal halides' closed-shell anions), ωB97M-V is off by a mean of 0.13 eV (2.7%), but that is too few to judge. It gave no value for 1 more. Its mean signed error is -2.0%, and its largest is 0.22 eV. Its differences between related molecules are 17% off, and 5 of the 5 that are clearly not zero have the right sign. The other methods' mean errors are PBE0-D3(BJ) 11.1% on 14, r²SCAN-D4 15.0% on 14, B2GP-PLYP-D3(BJ) 5.4% on 14, CCSD(T) 1.2% on 14.", "On 16 measured thresholds of dissociative ionisation (of halomethanes, three hydrides and three carbonyls), ωB97M-V is off by a mean of 0.25 eV (2.1%), which passes the limit of 3% that was set beforehand, as do its trends. It had no case like this one, so this counts as unchecked.", "Vertical affinities and the other thresholds have no check of their own."], "check_of_the_search": "120 of these molecules, of up to 25 atoms, were drawn at random and calculated again from other starts, with twice the search. Of 63 main-group ones, 59 kept their ionisation energies and adiabatic affinity within 0.05 eV (about 0.5% of an ionisation energy), and in 1 a value changed by over 0.2 eV or only one search found the ion. Of 57 with a transition metal, 54 kept their ionisation energies and adiabatic affinity within 0.05 eV (about 0.5% of an ionisation energy), and in none a value changed by over 0.2 eV or only one search found the ion.", "check_in_a_second_code": "Psi4 1.11 repeated ωB97M-V's single points for 56 small molecules drawn at random, from its own first guess and with no search for the electronic state. Of 99 adiabatic ionisation energies and affinities, 88 agree within 0.02 eV (about 0.2% of an ionisation energy, or 1% of an affinity), and 9 differ by over 0.1 eV. In 8 of those Psi4's total energies are the higher, as they would be if it stopped in a higher state. The median difference is 0.3 meV. ", "ionisation": {"vertical_ionisation_energy": {"eV": {"ωB97M-V": 7.75, "PBE0-D3(BJ)": 7.49, "r²SCAN-D4": 7.23, "B2GP-PLYP-D3(BJ)": 7.74}, "agreement": "They agree on its sign, and span 0.52 eV (7% of ωB97M-V's).", "of_which_eV": {"spin–orbit": 0.0}}, "adiabatic_ionisation_energy": {"eV": {"ωB97M-V": 6.87, "PBE0-D3(BJ)": 6.68, "r²SCAN-D4": 6.59, "B2GP-PLYP-D3(BJ)": 6.85}, "agreement": "They agree on its sign, and span 0.28 eV (4% of ωB97M-V's).", "of_which_eV": {"zero-point": -0.01, "spin–orbit": 0.0}}, "the_ion's_relaxation_from_the_neutral's_structure_in_ωB97M-V_eV": -0.87, "the_orbital_that_is_emptied_in_ωB97M-V": {"percent_on": {"N 2p": 67, "H 1s": 17, "Zr 4d": 10}, "rms_radius_Å": 1.6, "without_that_electron_it_is_a": "doublet"}}, "attachment": {"adiabatic_electron_affinity": {"eV": {"ωB97M-V": -0.16, "PBE0-D3(BJ)": -0.17, "r²SCAN-D4": -0.14, "B2GP-PLYP-D3(BJ)": -0.36}, "agreement": "They agree on its sign, and span 0.22 eV (137% of ωB97M-V's).", "of_which_eV": {"zero-point": 0.13, "spin–orbit": 0.0}}, "anion's_vertical_detachment_energy": {"eV": {"ωB97M-V": 0.29, "PBE0-D3(BJ)": 0.28, "r²SCAN-D4": 0.28, "B2GP-PLYP-D3(BJ)": 0.09}, "agreement": "They agree on its sign, and span 0.20 eV (69% of ωB97M-V's).", "of_which_eV": {"spin–orbit": 0.0}}, "the_extra_electron's_orbital_in_the_relaxed_anion_in_ωB97M-V": {"percent_on": {"Zr 4d": 88, "C 2p": 6}, "rms_radius_Å": 1.6, "without_that_electron_it_is_a": "singlet"}, "notes": ["At the neutral's structure, Zr(NMe2)3(O2CH)⁻ isn't bound in these calculations, so no vertical affinity is given.", "In ωB97M-V the anion lies above the neutral and a free electron, so it's at best metastable."]}, "breaking": {"a_threshold_is": "The least energy that an electron has to bring, for two parts at rest in their lowest forms. An ion can appear later than that, since no barrier or rate of breaking is calculated, and attachment happens only at the molecule's resonances, which aren't calculated either. A negative threshold means that the step gives out energy. To break a bond into neutrals or an ion pair, an electron usually has to excite the molecule first, which can take several eV more than the energy given. Only the breaks that are listed were calculated, and another, such as one within a ligand or the loss of H2 or HX, may need less.", "breaks": [{"parts": [{"species": "Zr(NMe2)2(O2CH)", "name": "bis(dimethylamido)(formato)zirconium", "spins": {"Zr(NMe2)2(O2CH)": "doublet", "Zr(NMe2)2(O2CH)⁺": "singlet", "Zr(NMe2)2(O2CH)⁻": "singlet"}, "in_ωB97M-V_eV": {"adiabatic ionisation energy": 5.2, "adiabatic electron affinity": 0.24}}, {"species": "NMe2", "name": "dimethylaminyl radical", "spins": {"NMe2": "doublet", "NMe2⁺": "singlet", "NMe2⁻": "singlet"}, "in_ωB97M-V_eV": {"adiabatic ionisation energy, to NMe2⁺ (rearranged)": 5.76, "adiabatic electron affinity": 0.47}, "notes": ["NMe2⁺ has 1 stretched or broken C–H bond (1.97 Å) and 1 new N–H contact at a bonding distance (1.02 Å).", "In the search's def2-SVP, the lowest form with the neutral's bonds is a triplet 3.2 eV higher, which may not be a minimum."]}], "thresholds": [{"bond dissociation energy at 0 K": "Zr(NMe2)3(O2CH) → Zr(NMe2)2(O2CH) + NMe2", "eV": {"ωB97M-V": 3.77, "PBE0-D3(BJ)": 3.63, "r²SCAN-D4": 3.57, "B2GP-PLYP-D3(BJ)": 3.93}, "agreement": "They agree on its sign, and span 0.36 eV (10% of ωB97M-V's).", "of_which_eV": {"zero-point": -0.14, "spin–orbit": 0.0}}, {"dissociative ionisation": "e⁻ + Zr(NMe2)3(O2CH) → Zr(NMe2)2(O2CH)⁺ + NMe2 + 2 e⁻", "eV": {"ωB97M-V": 8.97, "PBE0-D3(BJ)": 8.8, "r²SCAN-D4": 8.75, "B2GP-PLYP-D3(BJ)": 9.03}, "agreement": "They agree on its sign, and span 0.28 eV (3% of ωB97M-V's).", "of_which_eV": {"zero-point": -0.07, "spin–orbit": 0.0}, "dissociation_energy_of_Zr(NMe2)3(O2CH)⁺_into_these_in_ωB97M-V_eV": 2.1}, {"dissociative ionisation": "e⁻ + Zr(NMe2)3(O2CH) → Zr(NMe2)2(O2CH) + NMe2⁺ (rearranged) + 2 e⁻", "eV": {"ωB97M-V": 9.53, "PBE0-D3(BJ)": 9.52, "r²SCAN-D4": 9.56, "B2GP-PLYP-D3(BJ)": 9.66}, "agreement": "They agree on its sign, and span 0.14 eV (1% of ωB97M-V's).", "of_which_eV": {"zero-point": 0.01, "spin–orbit": 0.0}, "dissociation_energy_of_Zr(NMe2)3(O2CH)⁺_into_these_in_ωB97M-V_eV": 2.66}, {"dissociative attachment": "e⁻ + Zr(NMe2)3(O2CH) → Zr(NMe2)2(O2CH)⁻ + NMe2", "eV": {"ωB97M-V": 3.54, "PBE0-D3(BJ)": 3.51, "r²SCAN-D4": 3.42, "B2GP-PLYP-D3(BJ)": 3.63}, "agreement": "They agree on its sign, and span 0.21 eV (6% of ωB97M-V's).", "of_which_eV": {"zero-point": -0.19, "spin–orbit": 0.0}, "dissociation_energy_of_Zr(NMe2)3(O2CH)⁻_into_these_in_ωB97M-V_eV": 3.38}, {"dissociative attachment": "e⁻ + Zr(NMe2)3(O2CH) → Zr(NMe2)2(O2CH) + NMe2⁻", "eV": {"ωB97M-V": 3.31, "PBE0-D3(BJ)": 3.23, "r²SCAN-D4": 3.17, "B2GP-PLYP-D3(BJ)": 3.47}, "agreement": "They agree on its sign, and span 0.30 eV (9% of ωB97M-V's).", "of_which_eV": {"zero-point": -0.22, "spin–orbit": 0.0}, "dissociation_energy_of_Zr(NMe2)3(O2CH)⁻_into_these_in_ωB97M-V_eV": 3.15}, {"ion pair": "e⁻ + Zr(NMe2)3(O2CH) → Zr(NMe2)2(O2CH)⁺ + NMe2⁻ + e⁻", "eV": {"ωB97M-V": 8.5, "PBE0-D3(BJ)": 8.4, "r²SCAN-D4": 8.35, "B2GP-PLYP-D3(BJ)": 8.56}, "agreement": "They agree on its sign, and span 0.21 eV (2% of ωB97M-V's).", "of_which_eV": {"zero-point": -0.15, "spin–orbit": 0.0}}]}, {"parts": [{"species": "Zr(NMe2)3", "name": "tris(dimethylamido)zirconium", "spins": {"Zr(NMe2)3": "doublet", "Zr(NMe2)3⁺": "singlet", "Zr(NMe2)3⁻": "singlet"}, "in_ωB97M-V_eV": {"adiabatic ionisation energy": 5.17, "adiabatic electron affinity": 0.08}}, {"species": "O2CH", "name": "the neutral radical of the formato ligand", "spins": {"O2CH": "doublet", "O2CH⁺": "singlet", "O2CH⁻": "singlet"}, "in_ωB97M-V_eV": {"adiabatic ionisation energy, to O2CH⁺ (rearranged)": 7.45, "adiabatic electron affinity": 3.5}, "notes": ["O2CH⁺ has 1 stretched or broken C–H bond (1.91 Å) and 1 new O–H contact at a bonding distance (0.99 Å).", "In the search's def2-SVP, the lowest form with the neutral's bonds is a triplet 4.2 eV higher, which may not be a minimum."]}], "thresholds": [{"bond dissociation energy at 0 K": "Zr(NMe2)3(O2CH) → Zr(NMe2)3 + O2CH", "eV": {"ωB97M-V": 5.78, "PBE0-D3(BJ)": 5.45, "r²SCAN-D4": 5.34, "B2GP-PLYP-D3(BJ)": 5.93}, "agreement": "They agree on its sign, and span 0.59 eV (10% of ωB97M-V's).", "of_which_eV": {"zero-point": -0.17, "spin–orbit": 0.0}}, {"dissociative ionisation": "e⁻ + Zr(NMe2)3(O2CH) → Zr(NMe2)3⁺ + O2CH + 2 e⁻", "eV": {"ωB97M-V": 10.95, "PBE0-D3(BJ)": 10.6, "r²SCAN-D4": 10.49, "B2GP-PLYP-D3(BJ)": 11.0}, "agreement": "They agree on its sign, and span 0.51 eV (5% of ωB97M-V's).", "of_which_eV": {"zero-point": -0.1, "spin–orbit": 0.0}, "dissociation_energy_of_Zr(NMe2)3(O2CH)⁺_into_these_in_ωB97M-V_eV": 4.07}, {"dissociative ionisation": "e⁻ + Zr(NMe2)3(O2CH) → Zr(NMe2)3 + O2CH⁺ (rearranged) + 2 e⁻", "eV": {"ωB97M-V": 13.23, "PBE0-D3(BJ)": 13.1, "r²SCAN-D4": 13.14, "B2GP-PLYP-D3(BJ)": 13.28}, "agreement": "They agree on its sign, and span 0.18 eV (1% of ωB97M-V's).", "of_which_eV": {"zero-point": -0.07, "spin–orbit": 0.0}, "dissociation_energy_of_Zr(NMe2)3(O2CH)⁺_into_these_in_ωB97M-V_eV": 6.35}, {"dissociative attachment": "e⁻ + Zr(NMe2)3(O2CH) → Zr(NMe2)3⁻ + O2CH", "eV": {"ωB97M-V": 5.7, "PBE0-D3(BJ)": 5.38, "r²SCAN-D4": 5.27, "B2GP-PLYP-D3(BJ)": 5.72}, "agreement": "They agree on its sign, and span 0.45 eV (8% of ωB97M-V's).", "of_which_eV": {"zero-point": -0.26, "spin–orbit": 0.0}, "dissociation_energy_of_Zr(NMe2)3(O2CH)⁻_into_these_in_ωB97M-V_eV": 5.54}, {"dissociative attachment": "e⁻ + Zr(NMe2)3(O2CH) → Zr(NMe2)3 + O2CH⁻", "eV": {"ωB97M-V": 2.28, "PBE0-D3(BJ)": 2.12, "r²SCAN-D4": 2.13, "B2GP-PLYP-D3(BJ)": 2.32}, "agreement": "They agree on its sign, and span 0.20 eV (9% of ωB97M-V's).", "of_which_eV": {"zero-point": -0.11, "spin–orbit": 0.0}, "dissociation_energy_of_Zr(NMe2)3(O2CH)⁻_into_these_in_ωB97M-V_eV": 2.12}, {"ion pair": "e⁻ + Zr(NMe2)3(O2CH) → Zr(NMe2)3⁺ + O2CH⁻ + e⁻", "eV": {"ωB97M-V": 7.45, "PBE0-D3(BJ)": 7.26, "r²SCAN-D4": 7.28, "B2GP-PLYP-D3(BJ)": 7.38}, "agreement": "They agree on its sign, and span 0.19 eV (3% of ωB97M-V's).", "of_which_eV": {"zero-point": -0.04, "spin–orbit": 0.0}}]}], "notes": ["In ωB97M-V the lowest dissociative ionisation here is e⁻ + Zr(NMe2)3(O2CH) → Zr(NMe2)2(O2CH)⁺ + NMe2 + 2 e⁻, at 8.97 eV. It's the lowest in the other methods too.", "In ωB97M-V the lowest dissociative attachment here is e⁻ + Zr(NMe2)3(O2CH) → Zr(NMe2)3 + O2CH⁻, at 2.28 eV. It's the lowest in the other methods too."]}, "structures": [{"species": "Zr(NMe2)3(O2CH)", "spin": "singlet", "in_ωB97X-D3(BJ)": {"parts": [{"part": "Zr", "count": 1, "Hirshfeld_charge_e": 0.67}, {"part": "NMe2", "count": 1, "distances_Å": {"Zr–N": 2.023}, "Hirshfeld_charge_e": -0.13}, {"part": "NMe2", "count": 1, "distances_Å": {"Zr–N": 2.015}, "Hirshfeld_charge_e": -0.1}, {"part": "NMe2", "count": 1, "distances_Å": {"Zr–N": 2.034}, "Hirshfeld_charge_e": -0.15}, {"part": "O2CH", "count": 1, "distances_Å": {"Zr–O": [2.279, 2.344]}, "Hirshfeld_charge_e": -0.28}], "angles_degrees": {"N–Zr–N": [102, 104, 110], "N–Zr–O": [90, 94, 98, 116, 128, 146], "O–Zr–O": [57]}, "zero_point_energy_eV": 7.343, "atoms_Å": "Zr 0.000 0.000 0.000; C 3.071 0.716 -0.286; N 1.859 0.620 0.500; C 2.022 1.098 1.863; H 2.890 0.358 -1.310; H 3.429 1.762 -0.351; H 3.891 0.114 0.152; H 2.776 0.509 2.421; H 1.072 1.020 2.421; H 2.338 2.159 1.887; C -2.642 1.021 -0.048; N -1.301 1.532 0.150; C -1.240 2.929 0.507; H -2.614 -0.062 -0.297; H -3.163 1.516 -0.891; H -3.271 1.121 0.857; H -1.802 3.140 1.438; H -0.194 3.232 0.664; H -1.663 3.573 -0.289; C -0.543 0.432 -3.088; N 0.106 -0.284 -2.011; C 0.861 -1.433 -2.479; H -1.250 -0.214 -3.646; H 0.193 0.818 -3.820; H -1.103 1.292 -2.690; H 1.340 -1.959 -1.636; H 0.217 -2.171 -2.996; H 1.663 -1.133 -3.183; O -0.426 -2.220 0.297; C -0.659 -2.069 1.533; O -0.611 -0.929 2.064; H -0.910 -2.956 2.148"}}, {"species": "Zr(NMe2)3(O2CH)⁺", "spin": "doublet", "⟨S²⟩_in_ωB97M-V": 0.76, "starts_relaxed": {"by the learned potential": 36, "by DFT": 3}, "in_ωB97X-D3(BJ)": {"parts": [{"part": "Zr", "count": 1, "Hirshfeld_charge_e": 0.73, "Hirshfeld_spin": -0.01}, {"part": "NMe2", "count": 1, "distances_Å": {"Zr–N": 2.273}, "Hirshfeld_charge_e": 0.36, "Hirshfeld_spin": 0.93}, {"part": "NMe2", "count": 2, "distances_Å": {"Zr–N": 1.979}, "Hirshfeld_charge_e": 0.03, "Hirshfeld_spin": 0.04}, {"part": "O2CH", "count": 1, "distances_Å": {"Zr–O": [2.209, 2.22]}, "Hirshfeld_charge_e": -0.15, "Hirshfeld_spin": 0.0}], "angles_degrees": {"N–Zr–N": [95, 117], "N–Zr–O": [83, 104, 121, 142], "O–Zr–O": [59]}, "zero_point_energy_eV": 7.335, "atoms_Å": "Zr 0.000 0.000 0.000; C 1.033 0.172 3.200; N 1.036 -0.541 1.950; C 1.788 -1.771 1.954; H 2.067 0.300 3.569; H 0.497 -0.430 3.957; H 0.542 1.146 3.093; H 1.468 -2.416 2.791; H 2.860 -1.545 2.102; H 1.667 -2.313 1.006; C 2.275 -1.060 -1.937; N 1.642 -0.053 -1.103; C 2.340 1.228 -1.071; H 3.295 -1.288 -1.580; H 1.691 -1.993 -1.927; H 2.347 -0.719 -2.985; H 1.817 1.941 -0.402; H 2.383 1.693 -2.071; H 3.369 1.121 -0.685; C -1.079 -2.908 -0.652; N -1.167 -1.599 -0.029; C -2.389 -1.377 0.737; H -1.105 -3.712 0.105; H -0.142 -3.003 -1.221; H -1.916 -3.070 -1.353; H -2.380 -0.370 1.202; H -2.493 -2.109 1.557; H -3.285 -1.431 0.097; O -0.570 1.815 1.122; C -1.205 2.270 0.114; O -1.234 1.585 -0.945; H -1.720 3.246 0.174"}}, {"species": "Zr(NMe2)3(O2CH)⁻", "spin": "doublet", "⟨S²⟩_in_ωB97M-V": 0.75, "starts_relaxed": {"by the learned potential": 36, "by DFT": 3}, "in_ωB97X-D3(BJ)": {"parts": [{"part": "Zr", "count": 1, "Hirshfeld_charge_e": 0.54, "Hirshfeld_spin": 0.77}, {"part": "NMe2", "count": 2, "distances_Å": {"Zr–N": 2.123}, "Hirshfeld_charge_e": -0.38, "Hirshfeld_spin": 0.05}, {"part": "NMe2", "count": 1, "distances_Å": {"Zr–N": 2.121}, "Hirshfeld_charge_e": -0.36, "Hirshfeld_spin": 0.05}, {"part": "O2CH", "count": 1, "distances_Å": {"Zr–O": [2.299, 2.477]}, "Hirshfeld_charge_e": -0.42, "Hirshfeld_spin": 0.08}], "angles_degrees": {"N–Zr–N": [104, 105, 109], "N–Zr–O": [92, 93, 95, 119, 121, 150], "O–Zr–O": [55]}, "zero_point_energy_eV": 7.217, "atoms_Å": "Zr 0.000 0.000 0.000; C 1.953 2.311 -0.753; N 1.814 1.103 0.023; C 3.089 0.675 0.544; H 0.981 2.609 -1.183; H 2.321 3.173 -0.146; H 2.671 2.200 -1.600; H 3.847 0.511 -0.259; H 2.979 -0.273 1.094; H 3.536 1.422 1.242; C -1.507 2.753 0.402; N -1.525 1.456 -0.225; C -2.810 1.176 -0.814; H -0.528 2.938 0.875; H -2.285 2.862 1.195; H -1.684 3.583 -0.323; H -3.078 1.896 -1.623; H -2.815 0.167 -1.263; H -3.644 1.215 -0.074; C 0.378 -2.480 -1.994; N -0.113 -1.141 -1.787; C -0.467 -0.518 -3.039; H 1.257 -2.515 -2.681; H -0.393 -3.151 -2.444; H 0.689 -2.926 -1.036; H -0.800 0.521 -2.873; H 0.385 -0.484 -3.759; H -1.296 -1.050 -3.565; O 1.014 -1.861 1.282; C 0.095 -1.715 2.117; O -0.811 -0.835 1.982; H 0.055 -2.374 3.015"}}], "run_times": ["ωB97X-D3(BJ) relaxations of a neutral species, with its vibrations, and its single points in four functionals and with spin–orbit coupling, and its ions at that structure, its Hartree–Fock orbitals and its dipole in small fields, in PySCF, 3 runs (23 to 32 atoms): 1,323 to 2,903 s each on 16 vCPUs (AMD EPYC).", "search over the ions' shapes, conformers and spins, with the learned potential OrbMol-v2, 5 runs (4 to 32 atoms): 30 to 304 s each on 4 vCPUs (AMD EPYC).", "ωB97X-D3(BJ) relaxations of a cation, with its vibrations, and its single points in four functionals and with spin–orbit coupling, in PySCF, 3 runs (23 to 32 atoms): 1,220 to 3,325 s each on 16 vCPUs (AMD EPYC).", "ωB97X-D3(BJ) relaxations of an anion, with its vibrations, and its single points in four functionals and with spin–orbit coupling, in PySCF, 3 runs (23 to 32 atoms): 2,143 to 6,851 s each on 16 vCPUs (AMD EPYC, Intel Xeon).", "search over shapes, conformers and spins, with the learned potential OrbMol-v2 (23 atoms): 86 s on 4 vCPUs (AMD EPYC).", "ωB97X-D3(BJ) relaxations of a neutral species, with its vibrations, and its single points in four functionals and with spin–orbit coupling, and its ions at that structure, its Hartree–Fock orbitals and its dipole in small fields, in PySCF, 2 runs (4 to 9 atoms): 156 to 333 s each on 4 vCPUs (AMD EPYC).", "ωB97X-D3(BJ) relaxations of a cation, with its vibrations, and its single points in four functionals and with spin–orbit coupling, in PySCF, 2 runs (4 to 9 atoms): 100 to 185 s each on 4 vCPUs (AMD EPYC, Intel Xeon).", "ωB97X-D3(BJ) relaxations of an anion, with its vibrations, and its single points in four functionals and with spin–orbit coupling, in PySCF, 2 runs (4 to 9 atoms): 104 to 236 s each on 4 vCPUs (AMD EPYC)."]}